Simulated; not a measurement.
{"formula": "Pd2Ag2AuIn2", "space_group": "C2/m", "property": "Mössbauer parameters", "of": {"nucleus": "197Au"}, "method": {"name": "r²SCAN", "program": "dft", "known_error": "Those of linear gold(I) were 11 to 38% too small, and those of square-planar gold(III) up to 1.9 mm/s off, most of all where the measured one is near zero."}, "notes": ["Spin–orbit coupling is left out, which can move the gradients at and beside Au and In. In our tests it moved some heavy elements' by next to nothing, and Bi's in Bi₂Se₃ by over half."], "values": {"sites": {"Au": {"isomer_shift_mm_per_s": null, "quadrupole_splitting_mm_per_s": -1.74, "Vzz_1e21_V_per_m2": -16.3, "asymmetry": 0.19, "Vzz_axis": "towards a neighbouring Pd"}}}, "structure": {"cell": {"a": 9.284, "b": 4.164, "c": 6.475, "beta": 96.63}, "sites": [["Pd", "4i", 0.1382, 0, 0.423], ["Ag", "4i", 0.4264, 0, 0.2927], ["Au", "2a", 0, 0, 0], ["In", "4i", 0.2852, 0, 0.8165]], "relaxed_in": "r²SCAN", "starting_structure": "a calculated one from the Alexandria database"}, "ground_state": {"method": "r²SCAN", "program": "dft", "energy_above_hull_meV_per_atom": 93, "magnetic_order": "none"}, "notes_on_the_results": {"notes": ["The parameters are for atoms at rest. Velocities are for the γ ray of 77.3 keV. The splitting has the sign of eQVzz, for the ground level's tabulated quadrupole moment Q of +547 mb (Stone, IAEA, INDC(NDS)-0833, 2021).", "At Au the isomer shift comes out as +1.75 mm/s.", "By Löwdin's projections in the DFT code, Au's d orbitals hold 9.69 electrons, and dxy + dx²−y² − (dxz + dyz)/2 − dz² is −0.02, with z along the axis of Vzz. These counts move charge from anions to cations, so they compare only between sites with like neighbours, and to about 0.03 electron. A positive imbalance makes Vzz more positive, but uneven p orbitals, which aren't counted, often outweigh it.", "The isomer shift is against a source in Pt, from the density at the nucleus by a straight line that is fitted to the measured shifts of 12 sites. It misses those by nearly a fifth of their range, so the shift isn't given as a value."]}, "run_times": {"this_property": ["r²SCAN single point with electric field gradients (7 atoms, 3,200 k-points): 32 s on 16 vCPUs (Intel Xeon).", "r²SCAN single point with electric field gradients on a coarser k-mesh as a check (7 atoms, 1,600 k-points): 2.1 min on 4 vCPUs (Intel Xeon).", "r²SCAN single point (7 atoms, 768 k-points): 17 s on 16 vCPUs (AMD EPYC).", "Together these used 21 vCPU-minutes."]}}